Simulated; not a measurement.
{"formula": "Pb4(BO3)2(SO4)", "space_group": "P2_1/c", "property": "the band gap in LAK, TASK, mTASK or HLE17, semilocal stand-ins for a hybrid", "method": {"name": "a meta-GGA made for gaps, starting from the crystal as relaxed in r²SCAN", "program": "VASP 6.6.1", "settings": {"functional": "TASK"}, "run_in": "TASK", "in_general": "Each meta-GGA is self-consistent on the ground state's structure and magnetic order, without spin–orbit coupling. Against measured gaps, our mean signed errors for s–p semiconductors and for insulators over 4.5 eV were: TASK +0.1 and −0.5 eV, mTASK +0.4 and +0.5, LAK −0.2 and −2.4, HLE17 −0.3 and −1.7, and r²SCAN −0.6 and −2.5. All were low for oxides with empty d shells, and TASK averaged −0.7 in oxides and fluorides. VASP gives the levels, and our own scripts find the band edges. Any check in GPAW calls Libxc through a wrapper of our own for LAK and HLE17, and makes some of its PAW files afresh.", "caveats": ["With Tl, Pb or Bi, TASK's gaps lay 0.9 eV over the measured ones on average in our 15 tests, partly for want of spin–orbit coupling."]}, "notes": ["With Tl, Pb or Bi, TASK's gaps lay 0.9 eV over the measured ones on average in our 15 tests, partly for want of spin–orbit coupling."], "structure": {"cell": {"a": 6.983, "b": 15.913, "c": 9.572, "beta": 109.64}, "sites": [["Pb", "4e", 0.0023, 0.1816, 0.4241], ["Pb", "4e", 0.138, 0.062, 0.7944], ["Pb", "4e", 0.35, 0.0682, 0.2014], ["Pb", "4e", 0.4535, 0.6718, 0.9118], ["B", "4e", 0.2044, 0.2447, 0.2267], ["B", "4e", 0.267, 0.5025, 1.0003], ["S", "4e", 0.289, 0.6326, 0.5109], ["O", "4e", 0.0594, 0.2015, 0.7439], ["O", "4e", 0.0925, 0.5961, 0.5051], ["O", "4e", 0.1819, 0.5095, 0.8475], ["O", "4e", 0.2316, 0.0676, 0.5736], ["O", "4e", 0.257, 0.2445, 0.1014], ["O", "4e", 0.2835, 0.1828, 0.3337], ["O", "4e", 0.2983, 0.7236, 0.5514], ["O", "4e", 0.3173, 0.624, 0.3649], ["O", "4e", 0.3904, 0.5667, 0.0764], ["O", "4e", 0.4569, 0.5898, 0.6287]], "relaxed_in": "r²SCAN", "starting_structure": "a measured one from the Crystallography Open Database"}, "values": {"band_gap_in_TASK_in_eV": 4.7, "excess_of_the_least_direct_gap_over_the_band_gap_in_TASK_in_eV": 0.11}, "notes_on_the_results": {"notes": ["Band gap in TASK, by VASP, on the structure that r²SCAN gave: 4.70 eV, indirect, from the zone-boundary point k = (0, 0.5, 0.5) to Γ. The least direct gap is 4.81 eV, at Γ. Here k is in the reciprocal axes of the conventional cell.", "Band gap in r²SCAN itself, by our DFT code in the ground state: 3.49 eV, indirect, from the zone-boundary point k = (0, 0.5, 0.5) to Γ."]}, "run_times": {"this_calculation": ["VASP, TASK ground state and band-edge search (68 atoms, 12 k-points): 2.8 h on 16 vCPUs (Intel Xeon)."]}}